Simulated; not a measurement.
{"series": "Core levels after adsorption of SiH3(NEt2) on hydroxylated crystalline oxides", "what_changes": "the oxide", "about": "These values are gathered from the members' own records, and the series may have further members that aren't given here. A pair of members is compared in the methods that have both. The methods disagree on it if two put it in opposite orders, each by more than any stated margin, and it's otherwise too close to tell if one is within that margin. Signs are counted likewise. A percentage is null where the mean size is within the margin. Agreement between methods doesn't show that they're right.", "quantities": [{"quantity": "Si 2p3/2 binding energy from the clean face's vacuum level, in eV", "methods_and_checks": ["Plane-wave PAW DFT in VASP 6.6.1, as the difference of total energies with and without a core hole, corrected on a surface for the hole's periodic images. Each functional takes the same structure, which r²SCAN+rVV10 in our DFT code relaxed, mostly from a learned potential's proposal. Each element's binding energies are tied to one measured line, so the functionals' agreement on their size shows little, and it's their changes between members that test them. The runs have a frozen core, and on our test molecules r²SCAN's 2p shifts of Al, Si, P and S were on average 6 to 7% larger than all-electron PySCF's, by up to 0.6 eV, and some metals' were off by as large a share or more. A small shift whose initial- and final-state parts nearly cancel can be off by a larger one. A member with unlike atoms of an element gives the sort that its note names. Unless the quantity names an element, that atom can be of another element from one member to the next, as the one that binds comes first. Outside metals each face has its own zero, its vacuum level, so a change of binding energy between faces includes that of their potentials, and spectra wouldn't show it as it stands. Members can differ in their site and coverage, and their own records have the known errors."], "members": [{"member": "α-cristobalite SiO₂(101) with 4.9 single silanols per nm²", "note": "2p3/2 of Si in SiH3(NEt2) (which has no bond to the surface), bonded to 3 H and N; its sort is unchecked against measurements", "r²SCAN": 106.82, "HSE06": 106.85, "PBEsol": 106.76}, {"member": "hydroxylated monoclinic HfO₂(-111), with 2.3 terminal OH and 2.3 bridging OH per nm²", "note": "2p3/2 of Si in SiH3(NEt2), bonded to 3 H and N, and to 2 O of the surface; its sort is unchecked against measurements", "r²SCAN": 106.22, "HSE06": 106.31, "PBEsol": 106.08}], "agreement": {"margin": 0.1, "all methods": {"on_each_member's_sign": {"agree": 2, "disagree": 0}, "on_each_pair's_order": {"agree": 1, "disagree": 0}}, "HSE06 against r²SCAN": {"on_each_member's_sign": {"agree": 2, "disagree": 0}, "on_each_pair's_order": {"agree": 1, "disagree": 0}, "mean_difference": 0.06, "mean_absolute_difference_as_percent_of_the_mean_size": 0.1, "mean_absolute_difference_in_changes_between_members_as_percent_of_their_mean_size": 10.0}, "PBEsol against r²SCAN": {"on_each_member's_sign": {"agree": 2, "disagree": 0}, "on_each_pair's_order": {"agree": 1, "disagree": 0}, "mean_difference": -0.1, "mean_absolute_difference_as_percent_of_the_mean_size": 0.1, "mean_absolute_difference_in_changes_between_members_as_percent_of_their_mean_size": 13.3}}}, {"quantity": "shift from free SiH3(NEt2)'s Si bonded to 3 H and N, in eV", "methods_and_checks": ["Plane-wave PAW DFT in VASP 6.6.1, as the difference of total energies with and without a core hole, corrected on a surface for the hole's periodic images. Each functional takes the same structure, which r²SCAN+rVV10 in our DFT code relaxed, mostly from a learned potential's proposal. Each element's binding energies are tied to one measured line, so the functionals' agreement on their size shows little, and it's their changes between members that test them. The runs have a frozen core, and on our test molecules r²SCAN's 2p shifts of Al, Si, P and S were on average 6 to 7% larger than all-electron PySCF's, by up to 0.6 eV, and some metals' were off by as large a share or more. A small shift whose initial- and final-state parts nearly cancel can be off by a larger one. A member with unlike atoms of an element gives the sort that its note names. Unless the quantity names an element, that atom can be of another element from one member to the next, as the one that binds comes first. Outside metals each face has its own zero, its vacuum level, so a change of binding energy between faces includes that of their potentials, and spectra wouldn't show it as it stands. Members can differ in their site and coverage, and their own records have the known errors."], "members": [{"member": "α-cristobalite SiO₂(101) with 4.9 single silanols per nm²", "note": "2p3/2 of Si in SiH3(NEt2) (which has no bond to the surface), bonded to 3 H and N; counted from free SiH3(NEt2)'s Si bonded to 3 H and N; its sort is unchecked against measurements", "r²SCAN": 0.28, "HSE06": 0.28, "PBEsol": 0.24}, {"member": "hydroxylated monoclinic HfO₂(-111), with 2.3 terminal OH and 2.3 bridging OH per nm²", "note": "2p3/2 of Si in SiH3(NEt2), bonded to 3 H and N, and to 2 O of the surface; counted from free SiH3(NEt2)'s Si bonded to 3 H and N; its sort is unchecked against measurements", "r²SCAN": -0.33, "HSE06": -0.26, "PBEsol": -0.43}], "agreement": {"margin": 0.1, "all methods": {"on_each_member's_sign": {"agree": 2, "disagree": 0}, "on_each_pair's_order": {"agree": 1, "disagree": 0}}, "HSE06 against r²SCAN": {"on_each_member's_sign": {"agree": 2, "disagree": 0}, "on_each_pair's_order": {"agree": 1, "disagree": 0}, "mean_difference": 0.035, "mean_absolute_difference_as_percent_of_the_mean_size": 11.5, "mean_absolute_difference_in_changes_between_members_as_percent_of_their_mean_size": 11.5}, "PBEsol against r²SCAN": {"on_each_member's_sign": {"agree": 2, "disagree": 0}, "on_each_pair's_order": {"agree": 1, "disagree": 0}, "mean_difference": -0.07, "mean_absolute_difference_as_percent_of_the_mean_size": 23.0, "mean_absolute_difference_in_changes_between_members_as_percent_of_their_mean_size": 9.8}}}, {"quantity": "N 1s binding energy from the clean face's vacuum level, in eV", "methods_and_checks": ["Plane-wave PAW DFT in VASP 6.6.1, as the difference of total energies with and without a core hole, corrected on a surface for the hole's periodic images. Each functional takes the same structure, which r²SCAN+rVV10 in our DFT code relaxed, mostly from a learned potential's proposal. Each element's binding energies are tied to one measured line, so the functionals' agreement on their size shows little, and it's their changes between members that test them. The runs have a frozen core, and on our test molecules r²SCAN's 2p shifts of Al, Si, P and S were on average 6 to 7% larger than all-electron PySCF's, by up to 0.6 eV, and some metals' were off by as large a share or more. A small shift whose initial- and final-state parts nearly cancel can be off by a larger one. A member with unlike atoms of an element gives the sort that its note names. Unless the quantity names an element, that atom can be of another element from one member to the next, as the one that binds comes first. Outside metals each face has its own zero, its vacuum level, so a change of binding energy between faces includes that of their potentials, and spectra wouldn't show it as it stands. Members can differ in their site and coverage, and their own records have the known errors."], "members": [{"member": "α-cristobalite SiO₂(101) with 4.9 single silanols per nm²", "note": "1s of N in SiH3(NEt2) (which has no bond to the surface), bonded to 2 C and Si; its sort is unchecked against measurements", "r²SCAN": 404.4, "HSE06": 404.46, "PBEsol": 404.55}, {"member": "hydroxylated monoclinic HfO₂(-111), with 2.3 terminal OH and 2.3 bridging OH per nm²", "note": "1s of N in SiH3(NEt2), bonded to 2 C and Si, and to Hf of the surface; its sort is unchecked against measurements", "r²SCAN": 403.01, "HSE06": 403.1, "PBEsol": 403.17}], "agreement": {"margin": 0.1, "all methods": {"on_each_member's_sign": {"agree": 2, "disagree": 0}, "on_each_pair's_order": {"agree": 1, "disagree": 0}}, "HSE06 against r²SCAN": {"on_each_member's_sign": {"agree": 2, "disagree": 0}, "on_each_pair's_order": {"agree": 1, "disagree": 0}, "mean_difference": 0.075, "mean_absolute_difference_as_percent_of_the_mean_size": 0.0, "mean_absolute_difference_in_changes_between_members_as_percent_of_their_mean_size": 2.2}, "PBEsol against r²SCAN": {"on_each_member's_sign": {"agree": 2, "disagree": 0}, "on_each_pair's_order": {"agree": 1, "disagree": 0}, "mean_difference": 0.155, "mean_absolute_difference_as_percent_of_the_mean_size": 0.0, "mean_absolute_difference_in_changes_between_members_as_percent_of_their_mean_size": 0.7}}}, {"quantity": "shift from free SiH3(NEt2)'s N bonded to 2 C and Si, in eV", "methods_and_checks": ["Plane-wave PAW DFT in VASP 6.6.1, as the difference of total energies with and without a core hole, corrected on a surface for the hole's periodic images. Each functional takes the same structure, which r²SCAN+rVV10 in our DFT code relaxed, mostly from a learned potential's proposal. Each element's binding energies are tied to one measured line, so the functionals' agreement on their size shows little, and it's their changes between members that test them. The runs have a frozen core, and on our test molecules r²SCAN's 2p shifts of Al, Si, P and S were on average 6 to 7% larger than all-electron PySCF's, by up to 0.6 eV, and some metals' were off by as large a share or more. A small shift whose initial- and final-state parts nearly cancel can be off by a larger one. A member with unlike atoms of an element gives the sort that its note names. Unless the quantity names an element, that atom can be of another element from one member to the next, as the one that binds comes first. Outside metals each face has its own zero, its vacuum level, so a change of binding energy between faces includes that of their potentials, and spectra wouldn't show it as it stands. Members can differ in their site and coverage, and their own records have the known errors."], "members": [{"member": "α-cristobalite SiO₂(101) with 4.9 single silanols per nm²", "note": "1s of N in SiH3(NEt2) (which has no bond to the surface), bonded to 2 C and Si; counted from free SiH3(NEt2)'s N bonded to 2 C and Si; its sort is unchecked against measurements", "r²SCAN": 0.44, "HSE06": 0.47, "PBEsol": 0.42}, {"member": "hydroxylated monoclinic HfO₂(-111), with 2.3 terminal OH and 2.3 bridging OH per nm²", "note": "1s of N in SiH3(NEt2), bonded to 2 C and Si, and to Hf of the surface; counted from free SiH3(NEt2)'s N bonded to 2 C and Si; its sort is unchecked against measurements", "r²SCAN": -0.95, "HSE06": -0.88, "PBEsol": -0.96}], "agreement": {"margin": 0.1, "all methods": {"on_each_member's_sign": {"agree": 2, "disagree": 0}, "on_each_pair's_order": {"agree": 1, "disagree": 0}}, "HSE06 against r²SCAN": {"on_each_member's_sign": {"agree": 2, "disagree": 0}, "on_each_pair's_order": {"agree": 1, "disagree": 0}, "mean_difference": 0.05, "mean_absolute_difference_as_percent_of_the_mean_size": 7.2, "mean_absolute_difference_in_changes_between_members_as_percent_of_their_mean_size": 2.9}, "PBEsol against r²SCAN": {"on_each_member's_sign": {"agree": 2, "disagree": 0}, "on_each_pair's_order": {"agree": 1, "disagree": 0}, "mean_difference": -0.015, "mean_absolute_difference_as_percent_of_the_mean_size": 2.2, "mean_absolute_difference_in_changes_between_members_as_percent_of_their_mean_size": 0.7}}}, {"quantity": "C 1s binding energy from the clean face's vacuum level, in eV", "methods_and_checks": ["Plane-wave PAW DFT in VASP 6.6.1, as the difference of total energies with and without a core hole, corrected on a surface for the hole's periodic images. Each functional takes the same structure, which r²SCAN+rVV10 in our DFT code relaxed, mostly from a learned potential's proposal. Each element's binding energies are tied to one measured line, so the functionals' agreement on their size shows little, and it's their changes between members that test them. The runs have a frozen core, and on our test molecules r²SCAN's 2p shifts of Al, Si, P and S were on average 6 to 7% larger than all-electron PySCF's, by up to 0.6 eV, and some metals' were off by as large a share or more. A small shift whose initial- and final-state parts nearly cancel can be off by a larger one. A member with unlike atoms of an element gives the sort that its note names. Unless the quantity names an element, that atom can be of another element from one member to the next, as the one that binds comes first. Outside metals each face has its own zero, its vacuum level, so a change of binding energy between faces includes that of their potentials, and spectra wouldn't show it as it stands. Members can differ in their site and coverage, and their own records have the known errors."], "members": [{"member": "α-cristobalite SiO₂(101) with 4.9 single silanols per nm²", "note": "1s of C in SiH3(NEt2) (which has no bond to the surface), bonded to 2 H, N and C; its sort is unchecked against measurements", "r²SCAN": 291.15, "HSE06": 291.18, "PBEsol": 291.13}, {"member": "hydroxylated monoclinic HfO₂(-111), with 2.3 terminal OH and 2.3 bridging OH per nm²", "note": "1s of C in SiH3(NEt2), bonded to 2 H, N and C; its sort is unchecked against measurements", "r²SCAN": 289.8, "HSE06": 289.86, "PBEsol": 289.81}], "agreement": {"margin": 0.1, "all methods": {"on_each_member's_sign": {"agree": 2, "disagree": 0}, "on_each_pair's_order": {"agree": 1, "disagree": 0}}, "HSE06 against r²SCAN": {"on_each_member's_sign": {"agree": 2, "disagree": 0}, "on_each_pair's_order": {"agree": 1, "disagree": 0}, "mean_difference": 0.045, "mean_absolute_difference_as_percent_of_the_mean_size": 0.0, "mean_absolute_difference_in_changes_between_members_as_percent_of_their_mean_size": 2.2}, "PBEsol against r²SCAN": {"on_each_member's_sign": {"agree": 2, "disagree": 0}, "on_each_pair's_order": {"agree": 1, "disagree": 0}, "mean_difference": -0.005, "mean_absolute_difference_as_percent_of_the_mean_size": 0.0, "mean_absolute_difference_in_changes_between_members_as_percent_of_their_mean_size": 2.2}}}, {"quantity": "shift from free SiH3(NEt2)'s C bonded to 2 H, N and C, in eV", "methods_and_checks": ["Plane-wave PAW DFT in VASP 6.6.1, as the difference of total energies with and without a core hole, corrected on a surface for the hole's periodic images. Each functional takes the same structure, which r²SCAN+rVV10 in our DFT code relaxed, mostly from a learned potential's proposal. Each element's binding energies are tied to one measured line, so the functionals' agreement on their size shows little, and it's their changes between members that test them. The runs have a frozen core, and on our test molecules r²SCAN's 2p shifts of Al, Si, P and S were on average 6 to 7% larger than all-electron PySCF's, by up to 0.6 eV, and some metals' were off by as large a share or more. A small shift whose initial- and final-state parts nearly cancel can be off by a larger one. A member with unlike atoms of an element gives the sort that its note names. Unless the quantity names an element, that atom can be of another element from one member to the next, as the one that binds comes first. Outside metals each face has its own zero, its vacuum level, so a change of binding energy between faces includes that of their potentials, and spectra wouldn't show it as it stands. Members can differ in their site and coverage, and their own records have the known errors."], "members": [{"member": "α-cristobalite SiO₂(101) with 4.9 single silanols per nm²", "note": "1s of C in SiH3(NEt2) (which has no bond to the surface), bonded to 2 H, N and C; counted from free SiH3(NEt2)'s C bonded to 2 H, N and C; its sort is unchecked against measurements", "r²SCAN": -0.24, "HSE06": -0.23, "PBEsol": -0.29}, {"member": "hydroxylated monoclinic HfO₂(-111), with 2.3 terminal OH and 2.3 bridging OH per nm²", "note": "1s of C in SiH3(NEt2), bonded to 2 H, N and C; counted from free SiH3(NEt2)'s C bonded to 2 H, N and C; its sort is unchecked against measurements", "r²SCAN": -1.6, "HSE06": -1.56, "PBEsol": -1.61}], "agreement": {"margin": 0.1, "all methods": {"on_each_member's_sign": {"agree": 2, "disagree": 0}, "on_each_pair's_order": {"agree": 1, "disagree": 0}}, "HSE06 against r²SCAN": {"on_each_member's_sign": {"agree": 2, "disagree": 0}, "on_each_pair's_order": {"agree": 1, "disagree": 0}, "mean_difference": 0.025, "mean_absolute_difference_as_percent_of_the_mean_size": 2.7, "mean_absolute_difference_in_changes_between_members_as_percent_of_their_mean_size": 2.2}, "PBEsol against r²SCAN": {"on_each_member's_sign": {"agree": 2, "disagree": 0}, "on_each_pair's_order": {"agree": 1, "disagree": 0}, "mean_difference": -0.03, "mean_absolute_difference_as_percent_of_the_mean_size": 3.3, "mean_absolute_difference_in_changes_between_members_as_percent_of_their_mean_size": 2.9}}}, {"quantity": "shift from free SiH3(NEt2)'s C bonded to 3 H and C, in eV", "methods_and_checks": ["Plane-wave PAW DFT in VASP 6.6.1, as the difference of total energies with and without a core hole, corrected on a surface for the hole's periodic images. Each functional takes the same structure, which r²SCAN+rVV10 in our DFT code relaxed, mostly from a learned potential's proposal. Each element's binding energies are tied to one measured line, so the functionals' agreement on their size shows little, and it's their changes between members that test them. The runs have a frozen core, and on our test molecules r²SCAN's 2p shifts of Al, Si, P and S were on average 6 to 7% larger than all-electron PySCF's, by up to 0.6 eV, and some metals' were off by as large a share or more. A small shift whose initial- and final-state parts nearly cancel can be off by a larger one. A member with unlike atoms of an element gives the sort that its note names. Unless the quantity names an element, that atom can be of another element from one member to the next, as the one that binds comes first. Outside metals each face has its own zero, its vacuum level, so a change of binding energy between faces includes that of their potentials, and spectra wouldn't show it as it stands. Members can differ in their site and coverage, and their own records have the known errors."], "members": [{"member": "α-cristobalite SiO₂(101) with 4.9 single silanols per nm²", "note": "1s of C in SiH3(NEt2) (which has no bond to the surface), bonded to 3 H and C; counted from free SiH3(NEt2)'s C bonded to 3 H and C; its sort is unchecked against measurements", "r²SCAN": -0.1, "HSE06": -0.11, "PBEsol": -0.15}, {"member": "hydroxylated monoclinic HfO₂(-111), with 2.3 terminal OH and 2.3 bridging OH per nm²", "note": "1s of C in SiH3(NEt2), bonded to 3 H and C; counted from free SiH3(NEt2)'s C bonded to 3 H and C; its sort is unchecked against measurements", "r²SCAN": -0.97, "HSE06": -0.95, "PBEsol": -0.99}], "agreement": {"margin": 0.1, "all methods": {"on_each_member's_sign": {"agree": 1, "disagree": 0, "too_close_to_tell": 1}, "on_each_pair's_order": {"agree": 1, "disagree": 0}}, "HSE06 against r²SCAN": {"on_each_member's_sign": {"agree": 1, "disagree": 0, "too_close_to_tell": 1}, "on_each_pair's_order": {"agree": 1, "disagree": 0}, "mean_difference": 0.005, "mean_absolute_difference_as_percent_of_the_mean_size": 2.8, "mean_absolute_difference_in_changes_between_members_as_percent_of_their_mean_size": 3.4}, "PBEsol against r²SCAN": {"on_each_member's_sign": {"agree": 1, "disagree": 0, "too_close_to_tell": 1}, "on_each_pair's_order": {"agree": 1, "disagree": 0}, "mean_difference": -0.035, "mean_absolute_difference_as_percent_of_the_mean_size": 6.5, "mean_absolute_difference_in_changes_between_members_as_percent_of_their_mean_size": 3.4}}}]}